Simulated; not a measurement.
{"formula": "YAuS2", "space_group": "R-3m", "property": "point defect", "of": {"defect": "interstitial H"}, "method": {"name": "r²SCAN+rVV10 supercell at one k-point, searched from several starting structures in PBEsol, corrected for its size, and set against HSE06's band edges", "program": "VASP 6.6.1, with our DFT code for the band edges and the permittivity, and pydefect 0.10.1 for the correction", "known_error": "Hydrogen's levels were 0.07 eV from measured ones on average in eight semiconductors; formation energies were 0.5 eV off for Schottky and Frenkel pairs, nearly all in halides, and a like calculation of neutral oxygen vacancies was 0.8 eV off."}, "notes": ["Charges from +1 to −1 were calculated, in a supercell of 48 atoms whose images lie 11.2 Å apart. There, at one mean-value k-point, away from Γ, VASP relaxed eleven defect structures with PBEsol, and then, with r²SCAN+rVV10, the best at each charge that the defect held. A relaxation stops, often at its first step in the second functional, once it is predicted to gain under 4 meV more in the first or 8 meV in the second, and that gain is counted. One that runs out of steps may have up to 50 meV left. The size correction (after Kumagai and Oba) uses a static permittivity of 9.0 to 10.0 by axis.", "H₂ is taken as no richer than at 1000 K and 1 bar, and all else is at 0 K. Steam and hydrogen's other gaseous compounds are counted only as solids at 0 K, so in a crystal that hydrogen reduces easily the true formation energy is higher.", "Only its likeliest places were calculated, so a lower one may have been missed. Only the nearest neighbours are listed, so longer bonds may be left out. HSE06 often makes so wide a gap too narrow, by a few tenths of an eV or, in the widest, by over 2 eV, so levels may lie further from one edge or both than is given, and one just inside the true gap may be missed. The edges' error also passes into the formation energies of charged states, and of those with a shallow or localised carrier.", "The remaining notes are on the crystal's structure and ground state.", "The gap in r²SCAN+rVV10 is typically 20 to 30% too narrow, by our tests.", "With spin–orbit coupling a gap in r²SCAN+rVV10 is usually too narrow, so it needn't be nearer the real one than the gap without."], "caution": "Some of these results are doubtful; see the notes after them.", "structure": {"cell": {"a": 4.06, "c": 22.081}, "sites": [["Y", "3a", 0, 0, 0], ["Au", "3b", 0, 0, 0.5], ["S", "6c", 0, 0, 0.3968]], "relaxed_in": "r²SCAN+rVV10", "starting_structure": "a calculated one from the Alexandria database"}, "values": {"host_band_gap_eV": 2.76, "stable_charges": [1, -1], "further_charges_may_be_stable": true, "transition_levels": [{"charges": "+1/-1", "above_valence_band_eV": 1.24, "below_conduction_band_eV": 1.52}], "formation_energy_with_fermi_level_at_valence_band_top_eV": {"+1": 0.5, "-1": 2.97}, "formation_energy_with_fermi_level_in_mid_gap_eV": 1.59, "growth_for_these_energies": {"favours_the_defect": "most", "chemical_potentials_from_elements_at_0_K_eV": {"H": -0.71}, "in_equilibrium_with": ["H₂ gas at 1000 K and 1 bar"]}}, "ground_state": {"method": "r²SCAN+rVV10", "program": "our DFT code", "energy_above_hull_meV_per_atom": 78, "magnetic_order": "none"}, "notes_on_the_results": {"notes": ["Aligned by the mean electrostatic potential, HSE06's valence-band top lies 0.41 eV below r²SCAN+rVV10's, and its conduction-band bottom 0.28 eV above r²SCAN+rVV10's, whose gap is 2.06 eV with the supercell's settings. These values leave out spin–orbit coupling, which narrows the ground state's gap by 0.18 eV. Unless it is said below, a deep level stays put while those edges move, so its depth changes by that edge's shift.", "The level (+1/−1) is where those two charges cross, but the charge 0 may be stable between them, since the search for a trapped hole found only one that has at most a quarter of its orbital on any one atom, and whose depth this method can't give. Such a carrier can still be a small polaron that one atom shares with its neighbours. By r²SCAN or r²SCAN+rVV10, with the self-interaction taken out, most that we examined had over two thirds of their orbital on seven atoms. The charge of +1 may not be stable at all, since the state at a charge of 0 may lie lower.", "At a charge of +1, it has 2 Au at 1.73 Å. At a charge of −1, it has 1 Au at 1.61 Å, and one Au atom has moved 1.3 Å towards it.", "These further numbers aren't settled. A state at a charge of 0 isn't counted, since a carrier might trap itself more deeply. If it is counted, then by r²SCAN+rVV10's own states, at +1, 0 and −1, the metastable (0/−1) lies 1.23 eV above the valence-band top. At a charge of 0 the search for a trapped hole found one that is bound by 1.11 eV, but only 21% of it lies on its leading atom. The distortion that traps the hole costs 0.68 eV, so that its light would peak at 0.97 eV.", "The remaining notes are on the crystal's structure and ground state.", "Another structure of this formula, one built by analogy with a form of YCuS₂, in space group Pnma, lies 37 meV per atom below the crystal."]}, "run_times": {"this_property": ["Our DFT code, r²SCAN single point, 2 runs (4 atoms): 4 s (100 k-points) and 7 s (400 k-points) on 4 vCPUs (AMD EPYC).", "Our DFT code, r²SCAN single point with band energies, 4 runs (4 atoms): from 5 s (100 k-points, bands at 18 k-points) to 7 s (196 k-points, bands at 4 k-points) on 4 vCPUs, summing to 24 s.", "Our DFT code, HSE06 single point with band energies (4 atoms, 100 k-points, bands at 4 k-points): 24 s on 16 vCPUs (Intel Xeon).", "Our DFT code, r²SCAN DFPT Γ-point phonons, permittivity and Born charges with their ground state (4 atoms, 196 k-points, further k-points of its own for the field's response): 47 s on 4 vCPUs (Intel Xeon).", "pydefect, finite-size charge corrections, 16 runs: 1 to 3 s each on 4 vCPUs (AMD EPYC), summing to 34 s.", "Its runs, timed or not, include those on the perfect crystal, and any on an element, but not those behind its hull of competing phases."]}}